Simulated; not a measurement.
{"formula": "MgCr6P4", "space_group": "P-6m2", "property": "surface energy and work function", "of": {"face": "(1 0 -1 0)", "terminations": ["Cr, with 2 P at 0.49 Å beneath it as cut", "Mg, with 2 Cr at 1.22 Å beneath it as cut"]}, "method": {"name": "r²SCAN on a slab", "program": "dft", "known_error": "In our r²SCAN tests on four faces of Fe and Ni, work functions were 0.25 to 1.0 eV too low, and Fe's mean surface energy matched measurement; other magnets' are untested."}, "notes": ["The slab was started in the crystal's magnetic order, and no other was tried at the face.", "The surface stress is rough: in our test on one face of a metal, it went from 0.8 to 1.9 N/m with the mesh and the thickness.", "The moments are sizes, for each element's outermost atoms, however deep those lie. Each is within a sphere whose radius is about 0.4 of its atom's shortest bond, so a change in that bond at the face changes the value by that alone.", "The slab's two sides differ, so its energy and stress are their means, and any pair of numbers is in the order of the terminations.", "The slab is bare and stoichiometric. A learned potential (PET-OMat) chose its cut and starting positions, from which r²SCAN relaxed it, with its middle held. A reconstruction may have been missed, and no other thickness was tried.", "The remaining notes are on the crystal's structure and ground state.", "r²SCAN puts the magnetic metals Cr, Fe and Co too low in energy beside many of their compounds, so one that has been made can seem unstable, most of all where that element is among its competing phases.", "r²SCAN can give a metal moments that are too large, or that the real one lacks, and can choose the wrong order.", "r²SCAN's large moments on Cr made several metals' volumes over 5% too large in our tests."], "caution": "The crystal's structure or ground state is in some doubt; see the notes after the results.", "values": {"mean_surface_energy_J_per_m2": 1.6, "work_function_eV": [4.48, 3.84], "mean_tensile_surface_stress_averaged_over_directions_N_per_m": -0.3, "outer_atoms_move_out_from_slab_middle_A": [{"Cr": -0.25}, {"Mg": -0.1}], "moment_within_spheres_of_topmost_atoms_μB": [{"Cr": 2.84}, {"Cr": 3.02}], "their_moment_within_spheres_in_the_crystal_μB": [{"Cr": 2.66}, {"Cr": 2.16}]}, "structure": {"cell": {"a": 7.097, "c": 3.498}, "sites": [["Mg", "1a", 0, 0, 0], ["Cr", "3j", 0.5397, 0.4603, 0], ["Cr", "3k", 0.2052, 0.7948, 0.5], ["P", "1c", "1/3", "2/3", 0], ["P", "3k", 0.8244, 0.1756, 0.5]], "relaxed_in": "r²SCAN", "starting_structure": "a calculated one from the Open Quantum Materials Database", "slab": {"atoms": 22, "thickness_A": 12.4, "surface_cell": {"a": 3.5, "b": 7.06, "gamma": 90.0}}}, "ground_state": {"method": "r²SCAN", "program": "dft", "energy_above_hull_meV_per_atom": 14, "magnetic_order": "antiferromagnetic"}, "notes_on_the_results": {"notes": ["The cut breaks 16.2 Cr–Cr (2.88 Å), 16.2 Mg–P (2.77 Å) and 12.1 Cr–P (2.35 to 2.57 Å) bonds per nm², for the two new faces together.", "Another cut of this face gives 1.44 J/m², as the mean of its two sides.", "The remaining notes are on the crystal's structure and ground state.", "A non-collinear magnetic order, of which none was calculated, is likely to be lower.", "In its magnetic order, a distortion strains the crystal by up to 0.5% and shifts atoms by up to 0.08 Å, which is averaged out in the structure that is given."]}, "run_times": {"this_property": ["The learned potential PET-OMat, first guess at the structure, which DFT may not use (22 atoms): 11 s on 4 vCPUs (AMD EPYC).", "The learned potential PET-OMat, screening and relaxations of candidate slabs, 5 runs: from 37 s (at most 96 atoms, 1 face) to 4.7 min (at most 135 atoms, 3 faces) on 16 vCPUs, summing to 13 min.", "r²SCAN relaxation in a fixed cell, 4 runs (spin-polarised, cell with vacuum): from 4.1 min (22 atoms, 66 k-points, 6 steps) to 87 min (88 atoms, 18 k-points, 8 steps) on 16 vCPUs (AMD EPYC), summing to 2.1 h.", "r²SCAN single point, 7 runs (spin-polarised): from 1.9 min (22 atoms, 128 k-points, cell with vacuum) to 62 min (44 atoms, 384 k-points) on 16 vCPUs (AMD EPYC), summing to 95 min.", "r²SCAN single point (88 atoms, 40 k-points, spin-polarised, cell with vacuum): 11 min on 32 vCPUs (AMD EPYC).", "Together these used 69 vCPU-hours.", "These runs were for 4 cuts of its faces together."]}}